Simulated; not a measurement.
{"material": "Re(0001) on CoSi(110) (FeSi structure)", "family": "metal films on silicides and a germanide", "design": {"metal": "Re(0001)", "substrate": "CoSi(110)"}, "interface": "Re(0001) on CoSi(110) (FeSi structure)", "metal_structure": "hcp", "model": "A clean film on a clean face, at 0 K. It is strained to a common cell with at least six of its atoms to a layer, and never to a smaller one or a multiple of that, even where the two lattices match, so it usually meets the face at many different sites. The work of adhesion is the work to part them, or twice the metal's surface energy if that is less. The contact angle follows from it by the Young–Dupré equation.", "method": "r²SCAN+rVV10 with PAW at 450 eV, in the DFT code. The learned potential PET-MAD searched for the face's reconstruction and the film's placing, and DFT relaxed the lowest that it found, with the ceramic's lower half held and the film's outer layers rigid. There is no dipole correction. Each material's crystal and surface energy, and an insulator's band edges, were calculated once beforehand, and aren't among this design's timed runs.", "check_against_measurements": {"summary": "No measurement of wetting was found for these crystals, so the values are unchecked. On insulating oxides and halides, the same method's changes were 0.73 J/m² off, against 0.84 for predicting none.", "properties": {}}, "caution": "Some of these results are doubtful; see the notes after them.", "work_of_adhesion_J_per_m2": 4.35, "work_to_part_J_per_m2": 4.35, "work_to_part_before_sides_relax_J_per_m2": 5.0, "work_to_part_by_PET_MAD_J_per_m2": 4.05, "given_back_as_sides_relax_J_per_m2": {"film": 0.36, "ceramic": 0.29}, "contact_angle_degrees": 69, "metal_surface_energy_J_per_m2": 3.21, "ceramic_surface_energy_mean_of_both_faces_J_per_m2": 2.45, "first_layer_above_highest_ceramic_atom_angstrom": 1.69, "first_layer_to_nearest_ceramic_atom": {"Re–Si": {"least_angstrom": 2.32, "mean_angstrom": 2.47, "film_atoms": 15, "film_atoms_near_the_least": 14, "near_means_within_angstrom": 0.35}, "Re–Co": {"least_angstrom": 2.46, "mean_angstrom": 2.82, "film_atoms": 15, "film_atoms_near_the_least": 7, "near_means_within_angstrom": 0.35}}, "in_the_top_angstrom_of_a_cell_of_the_bare_face": "2 Si and 1 Co", "area_angstrom2": 108.3, "film_principal_strains": [0.0598, 0.0384], "angle_as_laid_between_film_shortest_in_plane_bond_and_face_shortest_repeat_degrees": 25.2, "k_mesh": [4, 2, 1], "crystals": ["CoSi is indexed in P213, with a = 4.376 Å, as DFT relaxed it. It started from the Crystallography Open Database's entry 1010036, which PET-MAD relaxed first."], "structure_relaxed_by_PET_MAD": {"cell_angstrom": [[-6.188, 4.376, 0.0], [-6.188, -13.127, 0.0], [0.0, 0.0, 27.898]], "elements": ["Si", "Si", "Si", "Si", "Co", "Co", "Co", "Co", "Si", "Si", "Si", "Si", "Co", "Co", "Co", "Co", "Co", "Co", "Co", "Co", "Co", "Co", "Co", "Co", "Si", "Si", "Si", "Si", "Si", "Si", "Si", "Si", "Si", "Si", "Si", "Si", "Co", "Co", "Co", "Co", "Si", "Si", "Si", "Si", "Co", "Co", "Co", "Co", "Co", "Co", "Co", "Co", "Co", "Co", "Co", "Co", "Si", "Si", "Si", "Si", "Si", "Si", "Si", "Si", "Si", "Si", "Si", "Si", "Co", "Co", "Co", "Co", "Si", "Si", "Si", "Si", "Co", "Co", "Co", "Co", "Co", "Co", "Co", "Co", "Co", "Co", "Co", "Co", "Si", "Si", "Si", "Si", "Si", "Si", "Si", "Si", "Re", "Re", "Re", "Re", "Re", "Re", "Re", "Re", "Re", "Re", "Re", "Re", "Re", "Re", "Re", "Re", "Re", "Re", "Re", "Re", "Re", "Re", "Re", "Re", "Re", "Re", "Re", "Re", "Re", "Re", "Re", "Re", "Re", "Re", "Re", "Re", "Re", "Re", "Re", "Re", "Re", "Re", "Re", "Re", "Re", "Re", "Re", "Re", "Re", "Re", "Re", "Re", "Re", "Re", "Re", "Re", "Re", "Re", "Re", "Re"], "positions_angstrom": [[-9.147, -6.095, 5.5], [-2.959, -6.095, 5.5], [-9.147, -10.471, 5.5], [-2.959, -1.719, 5.5], [-8.607, -8.262, 6.094], [-8.607, -3.887, 6.094], [-2.418, 0.489, 6.094], [-2.418, -3.887, 6.094], [-6.723, -7.01, 6.042], [-6.723, -2.634, 6.042], [-6.723, -11.386, 6.042], [-6.723, 1.741, 6.042], [-6.255, -4.866, 6.728], [-6.255, -0.49, 6.728], [-6.255, -9.242, 6.728], [-6.255, 3.885, 6.728], [-10.795, -7.004, 6.892], [-4.607, -7.004, 6.892], [-4.607, 1.748, 6.892], [-4.607, -2.628, 6.892], [-8.393, -6.088, 7.656], [-8.393, -1.712, 7.656], [-8.393, -10.463, 7.656], [-2.205, -1.712, 7.656], [-10.289, -4.767, 7.426], [-4.101, -4.767, 7.426], [-10.289, -9.143, 7.426], [-4.101, -0.392, 7.426], [-7.729, -8.329, 8.167], [-7.729, -3.953, 8.167], [-1.541, 0.422, 8.167], [-7.729, 0.422, 8.167], [-6.16, -6.151, 8.536], [-6.16, -1.776, 8.536], [-6.16, -10.527, 8.536], [-6.16, 2.6, 8.536], [-11.71, -8.279, 9.136], [-5.522, -8.279, 9.136], [-5.522, 0.472, 9.136], [-5.522, -3.904, 9.136], [-9.87, -6.968, 9.112], [-3.682, -6.968, 9.112], [-3.682, 1.784, 9.112], [-3.682, -2.592, 9.112], [-9.282, -4.831, 9.768], [-3.094, -4.831, 9.768], [-9.282, -9.207, 9.768], [-3.094, -0.456, 9.768], [-7.72, -7.021, 10.024], [-7.726, -2.651, 10.033], [-7.721, -11.382, 10.017], [-1.542, -2.639, 10.024], [-5.283, -10.463, 10.707], [-5.278, -6.129, 10.682], [-5.318, 2.673, 10.666], [-5.305, -1.717, 10.656], [-7.134, -4.797, 10.672], [-7.157, -0.405, 10.666], [-7.139, -9.155, 10.672], [-0.97, -0.388, 10.659], [-10.851, -8.308, 11.304], [-4.642, -8.332, 11.314], [-4.673, 0.416, 11.265], [-4.646, -3.966, 11.255], [-9.302, -6.156, 11.657], [-3.103, -6.146, 11.652], [-9.37, -10.54, 11.564], [-3.116, -1.748, 11.623], [-8.644, -8.283, 12.099], [-8.615, -3.931, 12.178], [-2.47, 0.482, 12.112], [-2.439, -3.89, 12.166], [-6.692, -7.015, 12.311], [-6.732, -2.584, 12.268], [-6.738, -11.299, 12.268], [-6.776, 1.85, 12.249], [-6.1, -4.858, 12.851], [-6.194, -0.448, 12.853], [-6.144, -9.223, 13.014], [-6.207, 3.966, 12.875], [-10.787, -7.035, 13.304], [-4.587, -7.009, 13.212], [-4.682, 1.708, 13.135], [-4.614, -2.628, 13.072], [-8.308, -6.234, 13.723], [-8.375, -1.749, 13.738], [-8.528, -10.512, 13.586], [-2.271, -1.614, 13.742], [-10.115, -4.725, 13.88], [-3.985, -4.675, 13.881], [-10.4, -9.188, 13.917], [-4.18, -0.456, 13.868], [-7.914, -8.478, 14.16], [-7.588, -3.951, 14.19], [-1.517, 0.598, 14.147], [-7.623, 0.603, 14.181], [-7.641, -10.336, 15.902], [-10.637, -10.642, 15.904], [-6.44, -7.52, 15.802], [-9.483, -7.771, 15.863], [-12.196, -8.254, 15.842], [-5.474, -4.959, 15.816], [-8.294, -5.291, 16.052], [-11.176, -5.616, 15.892], [-4.094, -2.418, 15.766], [-6.927, -2.511, 15.988], [-9.874, -2.929, 15.759], [-2.897, 0.13, 15.975], [-5.756, -0.0, 15.774], [-8.719, -0.42, 16.008], [-7.262, 2.311, 15.958], [-6.423, -9.225, 17.965], [-9.261, -9.556, 17.922], [-5.172, -6.608, 17.944], [-8.03, -6.95, 18.011], [-10.94, -7.216, 18.026], [-4.002, -3.996, 17.978], [-6.829, -4.281, 18.01], [-9.773, -4.557, 17.996], [-2.686, -1.457, 17.998], [-5.514, -1.653, 17.966], [-8.497, -2.009, 18.055], [-7.617, -11.921, 17.98], [-4.369, 0.934, 18.02], [-7.228, 0.633, 17.998], [-12.135, -9.852, 17.99], [-7.772, -10.232, 20.173], [-10.66, -10.524, 20.173], [-6.535, -7.607, 20.173], [-9.423, -7.898, 20.173], [-12.31, -8.19, 20.173], [-5.297, -4.981, 20.173], [-8.185, -5.273, 20.173], [-11.073, -5.565, 20.173], [-4.06, -2.356, 20.173], [-6.948, -2.648, 20.173], [-9.835, -2.939, 20.173], [-2.822, 0.269, 20.173], [-5.71, -0.022, 20.173], [-8.598, -0.314, 20.173], [-7.36, 2.311, 20.173], [-6.398, -9.26, 22.398], [-9.285, -9.552, 22.398], [-5.16, -6.634, 22.398], [-8.048, -6.926, 22.398], [-10.935, -7.218, 22.398], [-3.922, -4.009, 22.398], [-6.81, -4.301, 22.398], [-9.698, -4.592, 22.398], [-2.685, -1.384, 22.398], [-5.572, -1.675, 22.398], [-8.46, -1.967, 22.398], [-7.635, -11.885, 22.398], [-4.335, 0.95, 22.398], [-7.223, 0.658, 22.398], [-12.173, -9.843, 22.398]]}, "structure_relaxed_by_DFT": {"cell_angstrom": [[-6.188, 4.376, 0.0], [-6.188, -13.127, 0.0], [0.0, 0.0, 27.898]], "elements": ["Si", "Si", "Si", "Si", "Co", "Co", "Co", "Co", "Si", "Si", "Si", "Si", "Co", "Co", "Co", "Co", "Co", "Co", "Co", "Co", "Co", "Co", "Co", "Co", "Si", "Si", "Si", "Si", "Si", "Si", "Si", "Si", "Si", "Si", "Si", "Si", "Co", "Co", "Co", "Co", "Si", "Si", "Si", "Si", "Co", "Co", "Co", "Co", "Co", "Co", "Co", "Co", "Co", "Co", "Co", "Co", "Si", "Si", "Si", "Si", "Si", "Si", "Si", "Si", "Si", "Si", "Si", "Si", "Co", "Co", "Co", "Co", "Si", "Si", "Si", "Si", "Co", "Co", "Co", "Co", "Co", "Co", "Co", "Co", "Co", "Co", "Co", "Co", "Si", "Si", "Si", "Si", "Si", "Si", "Si", "Si", "Re", "Re", "Re", "Re", "Re", "Re", "Re", "Re", "Re", "Re", "Re", "Re", "Re", "Re", "Re", "Re", "Re", "Re", "Re", "Re", "Re", "Re", "Re", "Re", "Re", "Re", "Re", "Re", "Re", "Re", "Re", "Re", "Re", "Re", "Re", "Re", "Re", "Re", "Re", "Re", "Re", "Re", "Re", "Re", "Re", "Re", "Re", "Re", "Re", "Re", "Re", "Re", "Re", "Re", "Re", "Re", "Re", "Re", "Re", "Re"], "positions_angstrom": [[-9.147, -6.095, 5.5], [-2.959, -6.095, 5.5], [-9.147, -10.471, 5.5], [-2.959, -1.719, 5.5], [-8.607, -8.262, 6.094], [-8.607, -3.887, 6.094], [-2.418, 0.489, 6.094], [-2.418, -3.887, 6.094], [-6.723, -7.01, 6.042], [-6.723, -2.634, 6.042], [-6.723, -11.386, 6.042], [-6.723, 1.741, 6.042], [-6.255, -4.866, 6.728], [-6.255, -0.49, 6.728], [-6.255, -9.242, 6.728], [-6.255, 3.885, 6.728], [-10.795, -7.004, 6.892], [-4.607, -7.004, 6.892], [-4.607, 1.748, 6.892], [-4.607, -2.628, 6.892], [-8.393, -6.088, 7.656], [-8.393, -1.712, 7.656], [-8.393, -10.463, 7.656], [-2.205, -1.712, 7.656], [-10.289, -4.767, 7.426], [-4.101, -4.767, 7.426], [-10.289, -9.143, 7.426], [-4.101, -0.392, 7.426], [-7.729, -8.329, 8.167], [-7.729, -3.953, 8.167], [-1.541, 0.422, 8.167], [-7.729, 0.422, 8.167], [-6.16, -6.151, 8.536], [-6.16, -1.776, 8.536], [-6.16, -10.527, 8.536], [-6.16, 2.6, 8.536], [-11.71, -8.279, 9.136], [-5.522, -8.279, 9.136], [-5.522, 0.472, 9.136], [-5.522, -3.904, 9.136], [-9.87, -6.968, 9.112], [-3.682, -6.968, 9.112], [-3.682, 1.784, 9.112], [-3.682, -2.592, 9.112], [-9.282, -4.831, 9.768], [-3.094, -4.831, 9.768], [-9.282, -9.207, 9.768], [-3.094, -0.456, 9.768], [-7.722, -7.02, 10.038], [-7.728, -2.642, 10.032], [-7.734, -11.37, 10.037], [-1.549, -2.627, 10.028], [-5.281, -10.466, 10.696], [-5.29, -6.13, 10.679], [-5.298, 2.658, 10.662], [-5.3, -1.71, 10.652], [-7.142, -4.792, 10.668], [-7.158, -0.396, 10.656], [-7.14, -9.152, 10.674], [-0.965, -0.385, 10.642], [-10.846, -8.306, 11.282], [-4.65, -8.337, 11.295], [-4.66, 0.425, 11.278], [-4.65, -3.976, 11.253], [-9.29, -6.156, 11.65], [-3.096, -6.136, 11.634], [-9.369, -10.551, 11.62], [-3.128, -1.751, 11.624], [-8.653, -8.294, 12.127], [-8.624, -3.92, 12.178], [-2.454, 0.472, 12.122], [-2.451, -3.89, 12.157], [-6.695, -7.015, 12.319], [-6.744, -2.581, 12.226], [-6.744, -11.297, 12.265], [-6.79, 1.847, 12.215], [-6.106, -4.868, 12.844], [-6.212, -0.449, 12.845], [-6.149, -9.223, 12.972], [-6.185, 3.946, 12.811], [-10.764, -7.012, 13.245], [-4.56, -7.002, 13.161], [-4.751, 1.684, 13.198], [-4.645, -2.642, 13.066], [-8.301, -6.225, 13.737], [-8.353, -1.693, 13.721], [-8.619, -10.608, 13.73], [-2.267, -1.59, 13.736], [-10.111, -4.707, 13.83], [-3.989, -4.692, 13.859], [-10.399, -9.148, 13.878], [-4.212, -0.503, 13.827], [-7.899, -8.508, 14.167], [-7.573, -3.9, 14.167], [-1.39, 0.531, 14.148], [-7.646, 0.64, 14.158], [-7.505, -10.306, 15.898], [-10.55, -10.564, 15.912], [-6.364, -7.445, 15.742], [-9.476, -7.712, 15.835], [-12.095, -8.153, 15.874], [-5.443, -4.873, 15.823], [-8.254, -5.23, 16.039], [-11.104, -5.525, 15.887], [-4.053, -2.354, 15.767], [-6.849, -2.42, 15.94], [-9.874, -2.847, 15.693], [-2.936, 0.287, 15.863], [-5.75, 0.108, 15.708], [-8.686, -0.363, 16.022], [-7.146, 2.435, 15.874], [-6.412, -9.11, 17.936], [-9.263, -9.466, 17.907], [-5.138, -6.526, 17.904], [-7.987, -6.852, 17.962], [-10.917, -7.128, 18.013], [-3.966, -3.904, 17.956], [-6.785, -4.206, 17.973], [-9.756, -4.473, 17.951], [-2.647, -1.37, 17.896], [-5.5, -1.568, 17.939], [-8.484, -1.948, 18.0], [-7.636, -11.84, 17.947], [-4.344, 1.001, 17.973], [-7.197, 0.713, 17.952], [-12.147, -9.762, 17.978], [-7.719, -10.151, 20.135], [-10.607, -10.443, 20.135], [-6.482, -7.526, 20.135], [-9.369, -7.818, 20.135], [-12.257, -8.109, 20.135], [-5.244, -4.901, 20.135], [-8.132, -5.192, 20.135], [-11.02, -5.484, 20.135], [-4.006, -2.275, 20.135], [-6.894, -2.567, 20.135], [-9.782, -2.859, 20.135], [-2.769, 0.35, 20.135], [-5.656, 0.058, 20.135], [-8.544, -0.233, 20.135], [-7.307, 2.392, 20.135], [-6.344, -9.179, 22.36], [-9.232, -9.471, 22.36], [-5.106, -6.554, 22.36], [-7.994, -6.845, 22.36], [-10.882, -7.137, 22.36], [-3.869, -3.928, 22.36], [-6.757, -4.22, 22.36], [-9.644, -4.512, 22.36], [-2.631, -1.303, 22.36], [-5.519, -1.594, 22.36], [-8.407, -1.886, 22.36], [-7.582, -11.804, 22.36], [-4.281, 1.031, 22.36], [-7.169, 0.739, 22.36], [-12.12, -9.762, 22.36]]}, "notes_on_the_results": {"known_limit": "The work to part is the strained film's, while the metal's surface energy is the unstrained one. The contact angle, the cap on the work of adhesion and any interface energy therefore mix the two, and may be biased where the strain changes the film's area by over 5%, as it does in this cell. The size of that bias wasn't calculated. "}, "run_times": ["search of a film's placings with PET-MAD (156 atoms): 121 s on 16 vCPUs (AMD EPYC).", "r²SCAN+rVV10 relaxation of a slab, 5 runs (60 to 156 atoms): 60 to 1,326 s each on 16 vCPUs (AMD EPYC, Intel Xeon)."]}